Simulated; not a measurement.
{"formula": "Co3Ni4Pt4", "space_group": "Immm", "property": "plasma frequency and Fermi velocity", "method": {"name": "r²SCAN", "program": "The DFT code and BoltzTraP2 26.3.1", "known_error": "In our tests on 28 metals, its plasma frequencies missed the measured ones by 13% in the median and were mostly too high, most of all in the magnets Fe and FeSn, at 1.7 and 2.6 times the measured."}, "notes": ["BoltzTraP2 interpolated the bands from 826 irreducible k-points. The sums over the Fermi surface are at 300 K, without spin–orbit coupling. The plasma frequency is Drude's, unscreened. All electrons are taken to have one mean free path λ, which isn't calculated. Correlations that make electrons heavier are left out.", "These are the figures of the magnetic order that is given, and can change much with that order.", "The remaining notes are on the crystal's structure and ground state.", "r²SCAN puts the magnetic metals Cr, Fe and Co too low in energy beside many of their compounds, so one that has been made can seem unstable, most of all where that element is among its competing phases.", "r²SCAN can give a metal moments that are too large, or that the real one lacks, and can choose the wrong order."], "values": {"plasma_frequency_eV": 5.46, "rms_fermi_velocity_1e5_m_per_s": 3.94, "resistivity_times_mean_free_path_1e-16_ohm_m2": 8.99, "lowest_plasma_frequency_eV": 4.71, "highest_plasma_frequency_eV": 6.66, "resistivity_times_mean_free_path_along_best_axis_1e-16_ohm_m2": 5.58, "resistivity_times_mean_free_path_along_worst_axis_1e-16_ohm_m2": 13.0, "spin_polarisation_of_current_percent": 53}, "structure": {"cell": {"a": 2.648, "b": 3.62, "c": 28.816}, "sites": [["Co", "2a", 0, 0, 0], ["Co", "4i", 0, 0, 0.364], ["Ni", "4i", 0, 0, 0.0938], ["Ni", "4i", 0, 0, 0.271], ["Pt", "4i", 0, 0, 0.1824], ["Pt", "4i", 0, 0, 0.4523]], "relaxed_in": "r²SCAN", "starting_structure": "a calculated one from the Alexandria database"}, "ground_state": {"method": "r²SCAN", "program": "dft", "energy_above_hull_meV_per_atom": 25, "magnetic_order": "ferromagnetic"}, "notes_on_the_results": {"notes": ["The plasma frequency is 6.66 eV along a, 4.81 along c and 4.71 along b, with a root mean square of 5.46.", "The resistivity times λ is 5.58 × 10⁻¹⁶ Ω m² along a, 12.9 along c and 13.0 along b, with a harmonic mean of 8.99.", "The mean plasma frequency is 4.78 eV for the majority spin and 2.65 eV for the minority spin, which add in squares. In these sums the two spins have 0.14 and 0.78 states per eV and atom, with root-mean-square velocities of 8.80 and 2.08 × 10⁵ m/s. With one relaxation time, the current's spin polarisation is 53%, in favour of the majority spin."]}, "run_times": {"this_property": ["r²SCAN single point with band energies, 8 runs (11 atoms, 640 k-points, spin-polarised): from 38 s (bands at 141 k-points) to 61 s (bands at 320 k-points) on 16 vCPUs (AMD EPYC), summing to 6.2 min.", "BoltzTraP2, band interpolation and Boltzmann transport, 3 runs (11 atoms): from 57 s (35 bands, 826 irreducible k-points) to 62 s (36 bands, 334 irreducible k-points) on 4 vCPUs (AMD EPYC), summing to 3.0 min.", "Together these used 1.9 vCPU-hours."]}}